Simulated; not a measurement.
{"formula": "Na3ScI4Br2", "space_group": "C2", "property": "Bader charges", "method": {"name": "r²SCAN+rVV10, with Bader's analysis of the density", "program": "our DFT code", "known_error": "In our tests on over 100 crystals, our DFT code's and VASP's mean charges of an element differed by 0.01 e in the median, and by about 0.3 e at most, in perchlorates, where our DFT code's match a calculation with all the electrons."}, "notes": ["A Bader charge is not an oxidation state: in a salt it's usually smaller, and in an alloy it also counts how the atoms share the space.", "Our own script averages the atoms' charges, and gives any maximum of the density on a bond between two like atoms of a non-metal or metalloid to those atoms.", "The values leave out spin–orbit coupling.", "The remaining notes are on the crystal's structure and ground state.", "The gap of a halide in r²SCAN+rVV10 is typically 25 to 35% too narrow, by our tests.", "With spin–orbit coupling a gap in r²SCAN+rVV10 is usually too narrow, so it needn't be nearer the real one than the gap without."], "values": {"mean_charges_e": {"Na": 0.87, "Sc": 1.87, "I": -0.73, "Br": -0.78}, "mean_basin_volumes_Å3": {"Na": 9.8, "Sc": 11.1, "I": 52.4, "Br": 41.9}}, "structure": {"cell": {"a": 7.508, "b": 12.872, "c": 7.524, "beta": 111.63}, "sites": [["Na", "2a", 0, 0, 0], ["Na", "2a", 0, 0.3192, 0], ["Na", "2b", 0, 0.8087, 0.5], ["Sc", "2a", 0, 0.6573, 0], ["I", "4c", 0.245, 0.8149, 0.2495], ["I", "4c", 0.2421, 0.5019, 0.2529], ["Br", "4c", 0.2209, 0.6598, 0.7909]], "relaxed_in": "r²SCAN+rVV10", "starting_structure": "a calculated one, made by putting other elements into a structure from the Materials Project or the Crystallography Open Database and relaxing it with the learned potential PET-OMat"}, "ground_state": {"method": "r²SCAN+rVV10", "program": "our DFT code", "energy_above_hull_meV_per_atom": 25, "magnetic_order": "none"}, "run_times": {"this_property": ["Our DFT code, r²SCAN+rVV10 single point with Bader charges (10 atoms, 5×5×5 k-mesh): 19 s on 16 vCPUs (Intel Xeon)."]}}